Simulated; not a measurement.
{"formula": "TiMo3N4", "space_group": "Pm-3m", "property": "phonon-limited electrical resistivity", "method": {"name": "An attempt at harmonic phonons and their coupling to each spin's electrons by linear response in PBEsol, without spin–orbit coupling", "program": "dft", "known_error": "It leaves out magnons and disorder of the spins, and in our tests it gave 0.24 to 0.79 times the measured resistivities of seven magnets that are ordered at 300 K, and Fe's current a polarisation of 21%, against 77% measured in a film (arXiv:2412.20531)."}, "notes": ["It's in PBEsol since the DFT code's linear response in r²SCAN doesn't take magnets."], "caution": "The crystal's structure or ground state is in some doubt; see the notes after the results.", "values": {"resistivity_300K_microohm_cm": null}, "structure": {"cell": {"a": 4.32}, "sites": [["Ti", "1a", 0, 0, 0], ["Mo", "3c", 0, 0.5, 0.5], ["N", "1b", 0.5, 0.5, 0.5], ["N", "3d", 0.5, 0, 0]], "relaxed_in": "r²SCAN", "starting_structure": "an ordered model of a disordered alloy, made by putting other elements into a structure from the Materials Project or the Crystallography Open Database and relaxing it with the learned potential PET-OMat"}, "ground_state": {"method": "r²SCAN", "program": "dft", "energy_above_hull_meV_per_atom": 311, "magnetic_order": "ferrimagnetic"}, "notes_on_the_results": {"notes": ["No value is given. PBEsol loses its moments, so the response would be of another state than the ground state's. Either state may be the real one.", "The remaining notes are on the crystal's structure and ground state.", "Only some starts reach its moments, and DFT often gives such a metal moments that the real one lacks, so this one's may not be real."]}, "run_times": {"this_property": ["PBEsol single point, 3 runs (8 atoms): from 4 s (108 k-points, spin-polarised) to 12 s (1,024 k-points, spin-polarised) on 4 vCPUs (AMD EPYC), summing to 22 s.", "PBEsol relaxation (8 atoms, 432 k-points, 6 steps): 12 s on 4 vCPUs (AMD EPYC).", "Together these used 2.3 vCPU-minutes."]}}